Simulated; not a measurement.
{"formula": "Pb3SnTe4", "space_group": "Pm-3m", "property": "phonon-limited carrier mobility", "of": {"carriers": "electrons"}, "method": {"name": "An attempt at the Boltzmann equation with all phonons and electron–phonon matrix elements in PBEsol at the structure given", "program": "ABINIT 10.8.3"}, "notes": ["The remaining notes are on the crystal's structure and ground state.", "Without spin–orbit coupling, the gap in r²SCAN+rVV10 of a compound of Pb, Bi or Po can be far wider than the real one, as it is in PbTe and Bi₂Te₃.", "With spin–orbit coupling a gap in r²SCAN+rVV10 is usually too narrow, so it needn't be nearer the real one than the gap without."], "caution": "Some of these results are doubtful; see the notes after them.", "structure": {"cell": {"a": 6.454}, "sites": [["Pb", "3c", 0, 0.5, 0.5], ["Sn", "1a", 0, 0, 0], ["Te", "1b", 0.5, 0.5, 0.5], ["Te", "3d", 0.5, 0, 0]], "relaxed_in": "r²SCAN+rVV10", "starting_structure": "an ordered model of a disordered alloy, made by putting other elements into a structure from the Materials Project or the Crystallography Open Database and relaxing it with the learned potential PET-OMat"}, "values": {"drift_mobility_300K_cm2_per_V_s": null}, "ground_state": {"method": "r²SCAN+rVV10", "program": "our DFT code", "energy_above_hull_meV_per_atom": 5, "magnetic_order": "none"}, "notes_on_the_results": {"notes": ["No value is given, since we calculate the scattering in PBEsol, in which this crystal's valence and conduction bands overlap or lie under 0.1 eV apart, or else meet once spin–orbit coupling is added."], "on_the_method": {"known_error": "It leaves out defects, dopants, polarons and two-phonon scattering, and our tests, in which ten mobilities came out 0.7 to 3.2 times those measured, had no run that failed a check, as this one did."}}, "run_times": {"this_property": ["ABINIT, PBEsol search for band valleys with its ground state (8 atoms): 1.7 min on 32 vCPUs (Intel Xeon)."]}}